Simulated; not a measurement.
{"formula": "Sc4Pt5Ag", "space_group": "P4/mmm", "property": "optical response and colour of a metal", "method": {"name": "r²SCAN", "program": "dft", "known_error": "In our tests on 21 metals, its reflectance near 633 nm missed the measured one by 4 percentage points in the median, but by 19 to 28 in copper, TiN and AuAl₂, and in an earlier test by 38 in VN."}, "notes": ["The spectrum is that of independent particles, without local fields or spin–orbit coupling. The free electrons' damping isn't calculated, but taken as 0.1 eV. The transitions between bands are smeared by 0.1 eV, and their lifetimes, which would smooth peaks and dips, are left out.", "A reflectance is a flat surface's at normal incidence, and the colour is that of its mirror reflection in daylight. They and ε are means over polarisations. The film is free-standing and has that mean ε, and the sunlight is AM1.5G. The sphere is far smaller than the wavelength, and a value for a range is a mean over photon energy.", "The lowest plasmon is taken as the first energy at which ε₁ rises through zero with an ε₂ under 2, or under 5 if that zero is sharp. The strongest peak of energy loss can lie far higher. Over 8 eV ε₁ often grazes zero, so the plasmon can be many eV wide, and another zero could have counted. Its energy hasn't been tested against measurement."], "structure": {"cell": {"a": 3.403, "c": 14.919}, "sites": [["Sc", "2g", 0, 0, 0.1034], ["Sc", "2g", 0, 0, 0.3116], ["Pt", "1c", 0.5, 0.5, 0], ["Pt", "2h", 0.5, 0.5, 0.202], ["Pt", "2h", 0.5, 0.5, 0.3994], ["Ag", "1b", 0, 0, 0.5]], "relaxed_in": "r²SCAN", "starting_structure": "a calculated one from the Alexandria database"}, "values": {"unscreened_plasma_energy_of_free_electrons_eV": 5.38, "least_unscreened_plasma_energy_over_polarisations_eV": 3.41, "polarisation_of_plasmon_and_onset": "across c", "lowest_plasmon_eV": 11.64, "interband_onset_eV": null, "reflectance_percent": {"450 nm": 39, "550 nm": 43, "633 nm": 48, "650 nm": 49}, "permittivity_at_633_nm": {"ε1": -1.7, "ε2": 11}, "interband_ε2": {"0.5 eV": 37, "0.75 eV": 32, "1 eV": 27, "1.25 eV": 18, "1.5 eV": 13, "2 eV": 11, "3 eV": 8.8, "5 eV": 13}, "plasmonic_quality_−ε1/ε2_at_633_nm": 0.15, "colour_CIELAB": {"L*": 72, "a*": 1, "b*": 5, "C*": 5}, "sunlight_absorbed_by_an_opaque_piece_percent": 42, "daylight_through_a_10_nm_film_percent": 37, "width_of_hyperbolic_range_eV": 0.0, "absorption_of_a_small_sphere_in_water_um2_per_um3": {"400 to 700 nm": 21, "700 to 1350 nm": 7.3}, "mean_interband_ε2_from_800_to_2500_nm": 24}, "ground_state": {"method": "r²SCAN", "program": "dft", "energy_above_hull_meV_per_atom": 33, "magnetic_order": "none"}, "notes_on_the_results": {"notes": ["The free electrons' plasma energy is 5.38 eV (6.1 across c and 3.4 along c). The plasmon is given for light polarised across c, where the crystal conducts best. That polarisation's ε₁ first rises through zero at 2.11 eV, but with an ε₂ of 9.5 that is too damped to count as a plasmon. The lowest zero that is sharp, or has little loss, is the plasmon at 11.64 eV.", "Up to 8 eV, the mean ε₂ of the transitions between bands has a local peak of 14 at 4.4 eV. For light polarised across c, the ε₂ of the transitions between bands is already over 1 at 0.3 eV, the lowest energy that is looked at, so no onset is given. A clear window, in which it stays under 1 just above the plasmon, is looked for only where the plasmon lies under 5 eV.", "At 633 nm, depending on the polarisation, it reflects 46% across c and 50% along c, a contrast of 4 points.", "Between 0.5 and 5 eV, a small sphere of it in water absorbs with its most prominent peak at 3.12 eV, where its cross-section for each volume is 24 μm² per μm³ and ε is 1.0 + 9.6i for the polarisation that absorbs most. By 5 eV that cross-section has risen further, to 39. The sphere's plasmon needs ε₁ near −3.5 and a small ε₂.", "From 4.13 eV to 4.57 eV, ε₁ is negative for one polarisation and positive for another, and that is the widest of several such stretches. But to count as hyperbolic it has to be larger in size than ε₂ in both, and no such range is 0.05 eV wide. Within that stretch it comes nearest at 4.40 eV, where ε is 4.0 + 16i across c and −1.2 + 12i along c."]}, "run_times": {"this_property": ["r²SCAN single point with independent-particle optics (10 atoms, 324 k-points, 162-point k-mesh for the optics, 179 bands, k·p interpolation between the k-points): 85 s on 4 vCPUs (AMD EPYC)."]}}